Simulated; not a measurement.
{"formula": "HfZrB4", "space_group": "Pmmm", "property": "orbital make-up of the electronic states", "method": {"name": "r²SCAN, with Löwdin's projections of the states", "program": "our DFT code", "known_error": "In our tests on 61 crystals, our DFT code and VASP agreed within 0.05 eV on a centre and 1 point on a share nine times in ten, but another choice of orbitals often changes a share by 10 to 60% of itself, and typically moves a centre by 0.1 eV, or by 0.3 for an early metal's d and 0.7 for a metal's p."}, "notes": ["Our DFT code projects the states on free atoms' orbitals, made orthogonal by Löwdin's method, and our own script averages over energy, so counts and shares are approximate.", "A shell's centre is the mean energy of the middle 80% of its filled states, over all its element's atoms, and its marks are the means around their 10% and 90% points. Its count includes its share of the bonds, so a formally empty shell has one too.", "Energies are from the Fermi level, and states are counted down to −17 eV. A shell may have gaps between its marks, so its centre is a mean and needn't be a level. Weight in a distant band can pull a mark far out, and the centre too.", "Densities of states are of both spins, and are converged to about 5%, except beside narrow peaks and in dips. Those at the Fermi level are averaged over about 0.1 eV, so beside a steep edge they take in its tail.", "The rest of the states lies in shells that aren't named, such as most elements' outer s, or in no orbital, as between the atoms. Most metals' empty p shells aren't projected on, so their neighbours' counts and shares take in part of that weight.", "These states are calculated without spin–orbit coupling, which would split Hf 5d."], "values": {"filled_shells": {"Hf 5d": {"electrons_per_atom": 3.0, "centre_eV": -4.16, "lower_mark_eV": -9.9, "upper_mark_eV": -1.4}, "Zr 4d": {"electrons_per_atom": 3.0, "centre_eV": -3.93, "lower_mark_eV": -9.4, "upper_mark_eV": -1.3}, "B 2p": {"electrons_per_atom": 2.5, "centre_eV": -5.13, "lower_mark_eV": -9.7, "upper_mark_eV": -2.6}}, "states_at_the_fermi_level_per_eV_per_atom": 0.092, "mean_states_per_eV_per_atom_in_ranges_from_the_fermi_level": {"−1.5 to 0 eV": 0.1, "−0.3 to 0 eV": 0.065, "0 to 0.3 eV": 0.11, "0 to 1.5 eV": 0.2}, "shares_at_the_fermi_level_percent": {"Zr 4d": 38, "Hf 5d": 33, "B 2p": 26, "the rest": 3}, "states_at_the_fermi_level_per_eV_per_atom_of_its_element": {"Hf 5d": 0.18, "Zr 4d": 0.21, "B 2p": 0.036}}, "structure": {"cell": {"a": 3.153, "b": 3.514, "c": 5.461}, "sites": [["Hf", "1a", 0, 0, 0], ["Zr", "1d", 0.5, 0, 0.5], ["B", "2r", 0, 0.5, 0.3316], ["B", "2t", 0.5, 0.5, 0.1654]], "relaxed_in": "r²SCAN", "starting_structure": "a calculated one from the Materials Project"}, "ground_state": {"method": "r²SCAN", "program": "our DFT code", "energy_above_hull_meV_per_atom": 0, "magnetic_order": "none"}, "notes_on_the_results": {"notes": ["Within 1.5 eV of the Fermi level the density of states, per eV and atom and averaged over about 0.1 eV, is highest (0.38) at the upper end of that range. Within 1.5 eV of the Fermi level it is lowest (0.047) at −0.40 eV."]}, "run_times": {"this_property": ["Our DFT code, r²SCAN single point with density of states (6 atoms, 770 k-points, 4,788-point k-mesh for the density of states): 11 s on 16 vCPUs (AMD EPYC)."]}}